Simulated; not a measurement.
{"material": "amorphous Sb₅₄Se₄₆", "family": "infrared chalcogenide glasses", "design": {"base": "Se", "second": "Sb", "second_percent": 54, "third": null, "third_percent": 0, "fourth": null, "fourth_percent": 0}, "nominal_atomic_percent": {"Sb": 54.0, "Se": 46.0}, "method": "One cell of this glass, which learned potentials quenched from the melt and DFT then relaxed. One cell's values scatter about the glass's. The melts were cooled under a load, which was chosen to bring six trial glasses near their measured densities. So fast a quench leaves more disorder than a real glass has, and the composition may really crystallise or unmix. VASP then calculated the cells in r²SCAN+rVV10 at one k-point, without spin. A cell counts as relaxed if no force is over 0.15 eV/Å. A learned potential proposes how the ions follow a strain or a field, and directions in which it slides are pinned. That can leave one cell's modulus a fifth too high. The moduli are Voigt's averages, an upper bound. Neighbours are counted within 0.4 Å of the sum of their covalent radii but not across four-membered rings, and their means are over the atoms. The mean bond length averages each kind of bond's median. The formation energy is from the elements' crystals and molecules, whose runs had their own cutoff and k-meshes, with no correction. The electrons' responses are plain r²SCAN's. The spectrum is of independent electrons on a finer mesh, with the empty bands raised by HSE06's shift. Tauc's line is fitted where α is 100,000 to 400,000 per cm. The index is at 1550 nm, from that spectrum alone. The index leaves out the defects' absorption, below the Tauc gap or under 0.25 eV in r²SCAN. A nearly gapless cell's index can be a fifth from the others'.", "check_against_measurements": {"summary": "Against measurements on chalcogenide films and glasses, this method's mean error, and its root-mean-square error in a change, were: density 3% low and 4% (32 cases, and 1 with no value); Young's modulus 14% low and 20% (32 cases); index 7% high and 11% (18 cases); dielectric constant κ 4% high and 24% (8 cases, and 2 with no value); Tauc gap 22% low and 29% (27 cases). Over amorphous materials of all sorts, they were 1% high and 2% for 50 bond lengths, and 1% high and 13% for 53 coordination numbers. Between like materials the Tauc gap did no better than predicting no change. There were too few cases to judge dielectric constant κ. No formation energy or thermal conductivity was compared.", "properties": {"density": {"bar": "met", "least_change_taken_as_resolved": "10%"}, "Young's modulus": {"bar": "missed, with an error in a change of 20%, against a bar of 13% and 44% for predicting no change", "least_change_taken_as_resolved": "22%"}, "refractive index": {"bar": "missed, with an error in a change of 11%, against a bar of 3.5% and 22% for predicting no change", "least_change_taken_as_resolved": "13%"}, "mean bond length": {"bar": "missed, with an error in a change of 2.7% among films, against a bar of 2% and 22% for predicting no change", "least_change_taken_as_resolved": "4%"}, "mean coordination number": {"bar": "missed, with an error in a change of 13% (15% among films), against a bar of 10% and 69% for predicting no change", "least_change_taken_as_resolved": "17%"}}, "failed": {"Tauc gap, between like materials": "an error in a change of 29%, against a bar of 9% and 24% for predicting no change"}}, "atoms_in_the_cell": {"Sb": 54, "Se": 46}, "density_g_per_cm3": 5.615, "youngs_modulus_gpa": 23.51, "mean_coordination": 2.74, "mean_bond_length_angstrom": 2.735, "formation_energy_ev_per_atom": -0.099, "static_dielectric_constant": 36.613, "refractive_index": 4.669, "tauc_gap_ev": 0.582, "bulk_modulus_gpa": 21.188, "shear_modulus_gpa": 8.939, "electronic_dielectric_constant": 17.16, "hse06_gap_between_levels_at_gamma_ev": 0.851, "failures": [], "structure_from_the_learned_potential": {"cubic_cell_side_angstrom": 14.222, "positions_angstrom": {"Sb": [[2.784, 4.392, 1.38], [10.917, 4.654, 4.881], [12.927, 8.826, 13.029], [10.136, 5.822, 0.096], [12.923, 5.719, 2.966], [2.475, 8.776, 8.881], [9.579, 13.774, 6.506], [7.31, 11.974, 0.894], [4.252, 8.263, 1.073], [11.097, 10.977, 9.494], [6.041, 7.493, 6.132], [8.971, 0.495, 10.253], [8.804, 7.585, 10.604], [13.639, 9.781, 10.431], [6.55, 6.578, 1.231], [12.676, 0.235, 8.491], [9.608, 10.202, 1.224], [6.721, 4.873, 4.133], [5.942, 10.514, 3.034], [4.449, 6.672, 8.49], [10.13, 2.223, 1.964], [1.914, 13.558, 6.767], [13.353, 1.604, 13.945], [13.998, 8.892, 6.977], [11.619, 11.326, 13.616], [9.971, 8.28, 8.038], [10.518, 2.139, 12.205], [10.618, 4.158, 10.188], [13.157, 14.167, 4.102], [2.787, 7.48, 12.864], [1.118, 10.032, 14.168], [9.119, 10.328, 5.119], [12.58, 7.334, 8.964], [6.684, 9.946, 7.562], [1.46, 0.716, 10.722], [0.867, 6.538, 5.656], [3.567, 0.257, 1.789], [3.759, 9.72, 11.242], [6.71, 1.353, 0.778], [3.665, 13.611, 12.026], [7.174, 11.412, 11.225], [0.782, 1.183, 2.161], [8.118, 3.508, 6.337], [13.09, 5.037, 7.082], [14.176, 4.502, 12.444], [3.663, 3.745, 10.692], [4.47, 2.014, 5.376], [3.859, 10.632, 7.23], [12.999, 10.046, 3.125], [0.866, 3.817, 8.688], [6.325, 3.922, 8.548], [6.207, 1.074, 9.167], [5.112, 5.995, 11.817], [2.641, 10.757, 3.623]], "Se": [[11.517, 13.296, 10.645], [9.013, 4.955, 2.916], [11.462, 7.519, 1.7], [11.349, 6.158, 11.851], [0.168, 1.207, 6.029], [8.366, 12.556, 8.456], [0.269, 11.706, 4.681], [7.784, 8.66, 3.548], [1.143, 5.856, 10.479], [5.521, 4.67, 13.995], [11.888, 12.516, 6.784], [8.225, 7.635, 13.759], [3.596, 6.377, 2.854], [13.744, 11.917, 1.004], [12.175, 8.313, 5.115], [8.227, 0.256, 2.487], [1.114, 8.8, 2.697], [11.251, 2.037, 4.442], [8.54, 3.008, 13.728], [11.521, 0.193, 0.931], [5.541, 2.912, 2.664], [0.856, 5.947, 0.39], [0.152, 13.79, 12.675], [10.383, 11.721, 3.285], [3.986, 13.898, 4.288], [9.723, 10.077, 11.61], [7.781, 4.837, 10.475], [10.347, 1.657, 7.916], [13.063, 2.746, 10.275], [6.05, 10.407, 13.369], [0.807, 12.782, 9.001], [2.114, 2.877, 12.689], [1.804, 11.331, 11.859], [12.22, 3.947, 1.163], [1.368, 3.36, 3.438], [3.394, 1.261, 7.766], [4.841, 12.544, 9.993], [8.003, 13.546, 12.468], [6.408, 8.562, 9.895], [8.58, 6.487, 6.701], [6.937, 11.843, 5.107], [2.785, 5.187, 6.97], [5.281, 1.8, 11.576], [3.192, 12.024, 1.173], [6.832, 1.159, 6.05], [3.502, 8.752, 5.427]]}}, "structure_relaxed_by_dft": {"cubic_cell_side_angstrom": 14.452, "positions_angstrom": {"Sb": [[2.956, 4.56, 1.562], [10.836, 4.795, 5.129], [12.888, 8.899, 13.468], [10.249, 5.874, 0.176], [12.844, 5.892, 3.154], [2.549, 8.992, 9.002], [9.871, 14.084, 6.467], [7.348, 12.193, 0.833], [4.407, 8.469, 1.031], [11.721, 11.054, 9.737], [5.803, 7.533, 6.309], [9.047, 0.306, 10.093], [9.006, 7.622, 10.66], [14.068, 9.633, 10.972], [6.769, 6.823, 1.181], [12.907, 0.227, 8.563], [9.642, 10.406, 1.196], [6.718, 4.818, 4.174], [5.994, 10.818, 3.075], [4.316, 6.759, 8.707], [10.443, 2.233, 2.132], [1.807, 13.771, 6.768], [13.152, 1.737, 13.645], [14.255, 8.956, 7.122], [11.647, 11.485, 13.771], [10.24, 8.285, 8.047], [10.417, 1.824, 12.424], [10.93, 4.033, 10.604], [13.492, 0.234, 3.962], [2.966, 7.574, 13.079], [0.873, 10.09, 0.078], [9.11, 10.519, 5.142], [12.803, 7.285, 9.029], [6.795, 9.875, 7.703], [1.565, 0.803, 10.986], [0.859, 6.588, 5.776], [3.275, 0.341, 1.824], [3.658, 9.925, 11.505], [6.998, 1.33, 0.834], [4.059, 14.225, 12.227], [7.093, 11.656, 11.355], [0.695, 1.757, 2.069], [8.094, 3.426, 6.422], [13.268, 5.076, 7.253], [0.179, 4.547, 12.882], [3.787, 3.972, 10.919], [4.479, 1.931, 5.459], [4.032, 10.814, 7.345], [13.071, 10.134, 3.216], [0.841, 3.853, 8.952], [6.53, 4.106, 8.736], [6.353, 1.251, 9.214], [5.319, 6.177, 12.058], [2.375, 11.019, 3.552]], "Se": [[11.879, 13.451, 10.712], [9.101, 4.858, 3.087], [11.37, 7.652, 1.926], [11.54, 6.075, 12.235], [0.265, 1.304, 6.061], [8.686, 12.699, 8.407], [0.165, 11.774, 4.737], [7.719, 8.861, 3.635], [1.222, 5.849, 10.683], [5.718, 4.862, 14.24], [12.159, 12.867, 6.74], [8.427, 7.857, 13.907], [3.749, 6.657, 2.887], [13.77, 12.027, 0.963], [12.408, 8.463, 5.263], [8.484, 0.207, 2.521], [1.036, 8.902, 2.677], [11.608, 2.018, 4.56], [8.772, 3.079, 14.057], [11.941, 0.277, 1.028], [5.69, 2.896, 2.694], [0.856, 5.903, 0.607], [0.289, 14.189, 13.001], [10.544, 11.803, 3.314], [3.921, 14.129, 4.26], [10.061, 10.177, 11.537], [8.17, 4.92, 10.589], [10.501, 1.69, 7.997], [13.394, 2.663, 10.556], [6.064, 10.622, 13.567], [0.83, 13.172, 9.153], [2.359, 2.981, 12.951], [1.467, 11.333, 11.992], [12.352, 4.111, 1.259], [1.726, 3.513, 3.692], [3.508, 1.006, 7.767], [4.924, 12.905, 10.217], [8.078, 13.707, 12.525], [6.567, 8.549, 9.968], [9.118, 6.554, 6.481], [7.051, 12.131, 5.112], [2.727, 5.26, 7.141], [5.539, 1.994, 11.74], [2.863, 12.311, 1.188], [6.909, 1.093, 6.17], [3.747, 8.974, 5.479]]}}, "run_times": ["melt and quench on a learned NEP in LAMMPS, and an anneal on PET-MAD-S 1.6, 6 runs (100 atoms): 1,095 to 1,286 s each on 4 vCPUs (AMD EPYC).", "r²SCAN+rVV10 relaxation in VASP, 6 runs (100 atoms): 330 to 2,841 s each on 16 vCPUs (AMD EPYC, Intel Xeon).", "r²SCAN response to a field in VASP, with no result, 2 runs: 4,171 to 6,886 s each on 16 vCPUs (AMD EPYC, Intel Xeon).", "r²SCAN+rVV10 elastic constants in VASP, 6 runs (100 atoms): 810 to 1,522 s each on 16 vCPUs (AMD EPYC, Intel Xeon).", "HSE06 levels in VASP, 4 runs (100 atoms): 167 to 272 s each on 16 vCPUs (AMD EPYC, Intel Xeon).", "r²SCAN optical spectrum in VASP, 4 runs (100 atoms): 424 to 766 s each on 16 vCPUs (AMD EPYC, Intel Xeon).", "r²SCAN response to a field in VASP, 2 runs (100 atoms): 2,387 to 7,623 s each on 16 vCPUs (AMD EPYC, Intel Xeon).", "r²SCAN+rVV10 force constants in VASP, 2 runs (100 atoms): 392 to 606 s each on 16 vCPUs (AMD EPYC)."]}